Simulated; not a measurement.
{"formula": "NaCl", "space_group": "Fm-3m", "property": "the electronic and static permittivities, Born charges and optical vibrations at Γ", "method": {"name": "the dielectric response, starting from the crystal as relaxed in LDA", "program": "our DFT code", "run_in": "LDA", "as_run": ["Our DFT code calculated the response to a field and the vibrations at Γ by perturbation theory in LDA, for the relaxed crystal."], "by_quantity": ["birefringence: LDA, of the electrons alone, at long wavelengths; in size", "refractive index: LDA, of the electrons alone, at long wavelengths"], "in_general": "Perturbation theory gives the electronic permittivity and, except in most magnets, the Born charges. Where it can't take the ground state's functional, another stands in. Harmonic vibrations give the ions' part. Against measurements, r²SCAN's electronic permittivity was typically 5% off (HSE06's 2%), at worst 31% high or 66% low, and the top frequency 3%. Across 120 crystals, r²SCAN's static permittivity was typically 4% off below 20, and 21% above. Our DFT code gives the electrons' response and force constants. A repeat uses VASP. Our own scripts take slopes where runs give only forces or Berry phases, impose symmetry and sum rules, find the modes, and apply Gonze and Lee's formulas."}, "notes": ["Our DFT code calculated the response to a field and the vibrations at Γ by perturbation theory in LDA, for the relaxed crystal."], "structure": {"cell": {"a": 5.463}, "sites": [["Na", "4a", 0, 0, 0], ["Cl", "4b", 0.5, 0.5, 0.5]], "relaxed_in": "LDA", "starting_structure": "a measured one from the Crystallography Open Database"}, "values": {"electronic_permittivity": 2.67, "static_permittivity": 5.5, "refractive_index": 1.634, "birefringence": 0, "lowest_optical_vibration_at_Γ_in_cm⁻¹": 189, "highest_vibration_at_Γ_without_the_longitudinal_shift_in_cm⁻¹": 189, "highest_vibration_at_Γ_with_the_longitudinal_shift_in_cm⁻¹": 270}, "notes_on_the_results": {"notes": ["Electronic permittivity ε∞, with the ions held: 2.67. Well below the gap and above the vibrations, the mean gives a refractive index of 1.634.", "Born charges in e, as means over directions: Na +1.07, Cl −1.07.", "Static permittivity, with the ions free and the cell held: 5.46. The ions' part comes from the vibration at 189 cm⁻¹, whose kinetic energy is 61% Na and 39% Cl.", "Optical vibrations at Γ, without the longitudinal shift, in cm⁻¹: 189* (×3). Those marked * are infrared-active. With the field that a long polar wave brings, the highest frequency in any direction is 270 cm⁻¹."]}, "run_times": {"this_calculation": ["Our DFT code, LDA DFPT Γ-point phonons, permittivity and Born charges with their ground state (2 atoms, 6×6×6 k-mesh, 6×6×6 k-mesh for the field's response in a reduced basis): 12 s on 4 vCPUs (Intel Xeon)."]}}